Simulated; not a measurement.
{"formula": "Ag3In2Sn", "space_group": "Cmcm", "property": "Mössbauer parameters", "of": {"nucleus": "119Sn"}, "method": {"name": "r²SCAN", "program": "dft", "known_error": "In our tests its isomer shifts missed 27 measured ones by 0.12 mm/s on average, and its splittings were typically a quarter off, and too large for tin(II)."}, "notes": ["The parameters are for atoms at rest. Velocities are for the γ ray of 23.87 keV. The splitting has the sign of eQVzz, for the excited level's tabulated quadrupole moment Q of −132 mb (Stone, IAEA, INDC(NDS)-0833, 2021).", "The isomer shift is against CaSnO₃ or SnO₂, from the density at the nucleus by a straight line that is fitted to the measured shifts of 27 sites. How well it ranks similar crystals hasn't been tested.", "Spin–orbit coupling is left out, which can move the gradients at and beside In and Sn. In our tests it moved some heavy elements' by next to nothing, and Bi's in Bi₂Se₃ by over half.", "The remaining notes are on the crystal's structure and ground state.", "r²SCAN puts grey tin, the reference for Sn, about 0.1 eV per atom too far below white tin, the metal (against the real difference in Mehl et al., arXiv:2010.07168). So a metal's formation energy can be about 0.1 eV too high for each Sn atom, as our fit to measured intermetallics also finds, with a wide scatter. That changes its energy above the hull only where elemental Sn is a competing phase."], "values": {"sites": {"Sn": {"isomer_shift_mm_per_s": 2.39, "quadrupole_splitting_mm_per_s": 0.9, "Vzz_1e21_V_per_m2": -10.1, "asymmetry": 0.68, "Vzz_axis": "along b"}}}, "structure": {"cell": {"a": 10.792, "b": 8.643, "c": 5.646}, "sites": [["Ag", "4a", 0, 0, 0], ["Ag", "8e", 0.3303, 0, 0], ["In", "8g", 0.1658, 0.2121, 0.25], ["Sn", "4c", 0, 0.7083, 0.25]], "relaxed_in": "r²SCAN", "starting_structure": "a calculated one from the Alexandria database"}, "ground_state": {"method": "r²SCAN", "program": "dft", "energy_above_hull_meV_per_atom": 69, "magnetic_order": "none"}, "notes_on_the_results": {"notes": ["By Löwdin's projections, Sn's valence shell holds 1.61 s and 2.73 p electrons, of which the p orbital along the axis of Vzz holds 1.06 electrons, and the two across it 0.84 each on average. These counts move charge from anions to cations, so they compare only between sites with like neighbours, and to about 0.03 electron. In our tests such counts followed large changes of a gradient, but not always those of about 10%. In a few test crystals an s electron was worth about +3.6 mm/s of shift, and a p electron −0.4."]}, "run_times": {"this_property": ["r²SCAN single point with electric field gradients, 2 runs (12 atoms): 7 s (360 k-points) and 12 s (720 k-points) on 16 vCPUs (AMD EPYC).", "r²SCAN single point (12 atoms, 360 k-points): 9 s on 16 vCPUs (AMD EPYC).", "Together these used 7.5 vCPU-minutes."]}}